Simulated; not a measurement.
{"formula": "K2RuBr2Cl4", "space_group": "Fmmm", "property": "effective masses", "method": {"name": "r²SCAN+rVV10 without spin–orbit coupling or phonons, as the bare bands' conductivity masses, averaged over each edge's carriers at 300 K", "program": "The DFT code and BoltzTraP2 26.3.1"}, "notes": ["A carrier's mass is the harmonic mean over directions.", "The distance to the next band is the least at one k-point, among the states within 0.1 eV of the edge.", "The moments are held in their order, which a real crystal may have lost at 300 K. Another order, even of nearly the same energy, can halve or double a heavy mass.", "Values are capped at 50 mₑ. A heavier mass is only rough, and the interpolation's noise can make it far too light.", "The remaining notes are on the crystal's structure and ground state.", "Without a U, the gap in r²SCAN+rVV10 of a compound with moments on an open d shell can be several times too narrow.", "r²SCAN+rVV10 can choose the wrong magnetic order, or give one to a crystal that really has none."], "caution": "Some of these results are doubtful; see the notes after them.", "values": {"electron_mass_mₑ": 4.7, "electron_masses_by_direction_mₑ": {"along a": 3.0, "along c": 3.4, "along b": "over 50"}, "electron_density_of_states_mass_mₑ": 7.2, "effective_density_of_conduction_states_at_300_K_per_cm3": 4.9e+20, "distance_to_the_next_conduction_band_of_its_spin_eV": 0.0, "hole_mass_mₑ": 2.4, "hole_masses_by_direction_mₑ": {"along b": 1.5, "along c": 1.7, "along a": "over 50"}, "hole_density_of_states_mass_mₑ": 3.7, "effective_density_of_valence_states_at_300_K_per_cm3": 1.8e+20, "distance_to_the_next_valence_band_of_its_spin_eV": 0.52}, "structure": {"cell": {"a": 9.283, "b": 10.111, "c": 10.182}, "sites": [["K", "8f", 0.25, 0.25, 0.25], ["Ru", "4a", 0, 0, 0], ["Br", "8i", 0, 0, 0.2454], ["Cl", "8g", 0.2472, 0, 0], ["Cl", "8h", 0, 0.2331, 0]], "relaxed_in": "r²SCAN+rVV10", "starting_structure": "a calculated one from the Alexandria database"}, "ground_state": {"method": "r²SCAN+rVV10", "program": "dft", "energy_above_hull_meV_per_atom": 3, "magnetic_order": "antiferromagnetic"}, "notes_on_the_results": {"notes": ["Electrons: 3.05 mₑ along a, 3.37 along c and 120 along b, with a harmonic mean of 4.74. Their density-of-states mass, with all bands and valleys, is 7.23 mₑ. At the edge's own wavevector, the next band of its spin lies 0.09 eV higher. Among the states within 0.1 eV of the edge, that vertical distance falls to zero.", "Holes: 1.52 mₑ along b, 1.66 along c and 32000 along a, with a harmonic mean of 2.38. Their density-of-states mass, with all bands and valleys, is 3.68 mₑ. At the edge's own wavevector, the next band of its spin lies 0.53 eV lower. Among the states within 0.1 eV of the edge, that vertical distance falls to about 0.52 eV.", "The gap of these bands, 0.32 eV, is well under HSE06's, 1.68, so their edges may be other states than the real ones, or have other shapes.", "The magnetic cell is twice as large as the crystal's primitive cell. That folds the bands, so the next band can be the same one, brought from another wavevector.", "The remaining notes are on the crystal's structure and ground state.", "The crystal's relaxation began in space group I4/mmm with 9 atoms in the primitive cell, and didn't keep that symmetry.", "The ground state leaves out spin–orbit coupling, which is strong on Ru, and can change or remove the moments, and with them the order and any gap."], "on_the_method": {"known_error": "We have no test on magnets or on bands as narrow as its electrons', whose masses depend strongly on the functional, and whose real carriers often hop as small polarons."}}, "run_times": {"this_property": ["r²SCAN+rVV10 single point with band energies, 6 runs (18 atoms, 128 k-points, spin-polarised): from 17 s (bands at 1 k-point) to 2.6 min (bands at 320 k-points) on 16 vCPUs (Intel Xeon), summing to 6.5 min.", "BoltzTraP2, band interpolation and Boltzmann transport (18 atoms, 6 bands, 255 irreducible k-points): 3 s on 4 vCPUs (AMD EPYC).", "Together these used 1.7 vCPU-hours."]}}